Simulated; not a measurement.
{"formula": "Ba(OH)2·H2O", "space_group": "Pmc2_1", "property": "dielectric response", "method": {"name": "r²SCAN perturbation theory for the field, and r²SCAN+rVV10 finite displacements for the vibrations, at 0 K", "program": "dft"}, "notes": ["Harmonic stretches of bonds to H lie several per cent above the real ones.", "Any group that turns in the real crystal, and would add to the static permittivity, is held here in one orientation.", "The indices and the reflectance, at normal incidence, hold well below the gap and above the vibrations, and the polarisability is by Clausius and Mossotti's relation. A single permittivity is a mean over directions, and the single index and the reflectance follow from the mean electronic permittivity. The principal indices are listed lowest first, and the birefringence is their spread.", "Tensors have x along a and y in the plane of a and b, and a Born tensor is that of the atom at its site's listed position, with a row for each direction of the field. An element's sites are numbered in the structure's order.", "The listed frequencies are harmonic, at Γ and transverse, with each degenerate set given once. Stability away from Γ wasn't calculated.", "The static permittivity is for a cell that keeps its shape, so it leaves out any part from a piezoelectric strain.", "The remaining notes are on the crystal's structure and ground state.", "The gap in r²SCAN+rVV10 is typically 20 to 30% too narrow, by our tests."], "values": {"static_permittivity": 7.93, "electronic_permittivity": 2.73, "ionic_permittivity": 5.2, "refractive_index": 1.65, "principal_refractive_indices": [1.623, 1.647, 1.687], "birefringence": 0.064, "reflectance_below_the_gap": 0.061, "electronic_polarisability_Å3_per_formula_unit": 7.24, "static_permittivity_tensor": [[9.31, 0, 0], [0, 7.62, 0], [0, 0, 6.87]], "electronic_permittivity_tensor": [[2.85, 0, 0], [0, 2.71, 0], [0, 0, 2.64]], "born_charges_e": [{"site": "Ba", "mean": 2.54, "tensor": [[2.73, 0, 0], [0, 2.44, 0.14], [0, 0.05, 2.45]]}, {"site": "O1", "mean": -1.43, "tensor": [[-1.63, 0, 0], [0, -1.42, -0.22], [0, -0.15, -1.25]]}, {"site": "O2", "mean": -1.57, "tensor": [[-1.89, 0, 0], [0, -1.21, -0.32], [0, -0.37, -1.61]]}, {"site": "O3", "mean": -1.55, "tensor": [[-1.85, 0, 0], [0, -1.82, 0.15], [0, 0.14, -0.97]]}, {"site": "H1", "mean": 0.32, "tensor": [[0.3, 0, 0], [0, 0.4, -0.04], [0, -0.03, 0.27]]}, {"site": "H2", "mean": 0.3, "tensor": [[0.31, 0, 0], [0, 0.35, -0.02], [0, -0.01, 0.25]]}, {"site": "H3", "mean": 0.69, "tensor": [[1.01, 0.49, 0.37], [0.53, 0.63, 0.21], [0.35, 0.19, 0.43]]}], "infrared_active_frequencies_cm-1": [82, 110, 129, 140, 143, 168, 180, 195, 201, 211, 218, 229, 257, 283, 305, 360, 378, 530, 532, 541, 615, 718, 765, 804, 989, 1063, 1067, 1736, 1737, 2852, 3023, 3047, 3718, 3719, 3754, 3761], "permittivity_that_each_adds": [0.14, 0.22, 0.0, 0.81, 0.47, 0.12, 0.31, 0.89, 0.0, 0.67, 0.46, 0.1, 0.0, 0.44, 0.03, 0.0, 0.0, 0.07, 0.04, 0.11, 0.11, 0.0, 0.0, 0.02, 0.0, 0.03, 0.02, 0.01, 0.0, 0.07, 0.01, 0.03, 0.0, 0.0, 0.0, 0.0], "other_optical_frequencies_cm-1": [72, 152, 218, 277, 478, 603, 819, 1057, 2851], "highest_polar_longitudinal_frequency_cm-1": 3761}, "structure": {"cell": {"a": 3.914, "b": 6.259, "c": 6.77}, "sites": [["Ba", "2a", 0, 0.1503, 0], ["O", "2a", 0, 0.2925, 0.3934], ["O", "2b", 0.5, 0.0613, 0.7176], ["O", "2b", 0.5, 0.4717, 0.0336], ["H", "2b", 0.5, 0.1916, 0.6407], ["H", "2b", 0.5, 0.4843, 0.1759], ["H", "4c", 0.2004, 0.3732, 0.448]], "relaxed_in": "r²SCAN+rVV10", "starting_structure": "a calculated one from the Materials Project"}, "ground_state": {"method": "r²SCAN+rVV10", "program": "dft", "energy_above_hull_meV_per_atom": 0, "magnetic_order": "none"}, "notes_on_the_results": {"notes": ["Light that passes straight through the layers has indices of 1.623 and 1.687, which differ by 0.064.", "For a field straight across the layers the static permittivity is 7.62. Of the 5.20 that the ions add to the mean permittivity, 0.89 comes from the vibration at 195 cm⁻¹ (kinetic energy 79% O and 18% Ba), 0.81 from that at 140 cm⁻¹ (72% O and 21% Ba) and 0.67 from that at 211 cm⁻¹ (93% O). The lowest vibration that adds 0.1 or more is at 82 cm⁻¹ (82% Ba and 16% O), and adds 0.14. The polar vibrations' mean frequency, weighted by what each adds and taken over inverse squares, is 173 cm⁻¹.", "The lowest optical vibration's kinetic energy is 95% Ba, and the highest one's 94% H."], "on_the_method": {"known_error": "In our tests against measurements, in r²SCAN, electronic permittivities of main-group and closed-shell compounds were typically 4% too high (65 crystals), and static ones under 20 were 4% off (85, mostly measured at room temperature), but no tested crystal was molecular or hydrogen-bonded."}}, "run_times": {"this_property": ["r²SCAN+rVV10 finite-difference Γ-point phonons with their ground state (16 atoms, 54 k-points): 59 s on 16 vCPUs (AMD EPYC).", "r²SCAN DFPT permittivity and Born charges with their ground state (16 atoms, 54 k-points, further k-points of its own for the field's response): 10 s on 16 vCPUs (AMD EPYC).", "Together these used 18 vCPU-minutes."]}}